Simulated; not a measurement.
{"formula": "Hg3In4Cl4", "space_group": "Amm2", "property": "band gap", "method": {"name": "HSE06, without phonons or spin–orbit coupling, but for the values that name the coupling", "program": "dft", "known_error": "In our tests on 27 semiconductors to which it gave under 1 eV, HSE06 missed the measured gap by 0.2 eV on average."}, "notes": ["HSE06's band edges were sought on its k-mesh, at points where the ground state's bands lie at or near their edges, and where its own levels pointed to a narrower gap. So a place that symmetry doesn't fix is usually taken from those bands, and is only rough.", "The change that spin–orbit coupling makes to the gap is from HSE06 made self-consistent with it.", "In our tests on 16 gaps under 4 eV, HSE06 with the coupling was 0.2 eV narrower than measured on average, and it can be 1 eV narrower in an ionic crystal.", "Coordinates of k are in the reciprocal axes of the conventional cell."], "structure": {"cell": {"a": 10.042, "b": 4.947, "c": 12.344}, "sites": [["Hg", "2a", 0, 0, 0], ["Hg", "4c", 0.3251, 0, 0.0819], ["In", "2a", 0, 0, 0.668], ["In", "2b", 0.5, 0, 0.6817], ["In", "4c", 0.2378, 0, 0.4289], ["Cl", "2a", 0, 0, 0.289], ["Cl", "2b", 0.5, 0, 0.3378], ["Cl", "4c", 0.249, 0, 0.7946]], "relaxed_in": "r²SCAN+rVV10", "starting_structure": "a calculated one from the Alexandria database"}, "values": {"band_gap_eV": 0.93, "gap_type": "indirect", "valence_top_at": "Γ", "conduction_bottom_at": "near k = (0.5, 0.44, 0)", "least_direct_gap_eV": 1.11, "least_direct_gap_at": "Γ", "band_gap_with_spin_orbit_eV": 0.83, "least_direct_gap_with_spin_orbit_eV": 1.02}, "ground_state": {"method": "r²SCAN+rVV10", "program": "dft", "energy_above_hull_meV_per_atom": 55, "band_gap_eV": 0.84, "band_gap_with_spin_orbit_eV": 0.73, "magnetic_order": "none"}, "run_times": {"this_property": ["HSE06 single point with band energies, 2 runs (11 atoms): 11 s (24 k-points, bands at 2 k-points) and 27 s (81 k-points, bands at 9 k-points) on 16 vCPUs (AMD EPYC).", "HSE06+SOC single point with band energies (11 atoms, 24 k-points, bands at 2 k-points): 98 s on 32 vCPUs (Intel Xeon).", "Together these used 62 vCPU-minutes."]}}